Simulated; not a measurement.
{"formula": "YCr6Ge6", "space_group": "Amm2", "property": "pair of antisites", "of": {"defect": "Cr and Ge on each other's sites", "charge": 0}, "method": {"name": "r²SCAN supercell, relaxed in a fixed cell", "program": "dft", "known_error": "It wasn't checked against measurement; in our tests larger cells changed it by up to 0.52 eV, and may change it by more where the two atoms aren't neighbours or leave their sites."}, "notes": ["Two nearby atoms of unlike elements, from among Cr, Ge and Y, were exchanged in an antiferromagnetic supercell of 52 atoms that repeats every 9.8 Å, and all atoms were relaxed in the fixed cell.", "An element's sites are numbered in the order in which the structure lists them.", "The remaining notes are on the crystal's structure and ground state.", "r²SCAN can give a metal moments that are too large, or that the real one lacks, and can choose the wrong order.", "r²SCAN's large moments on Cr made several metals' volumes over 5% too large in our tests."], "caution": "The crystal's structure or ground state is in some doubt; see the notes after the results.", "values": {"energy_to_exchange_two_nearby_atoms_eV": 1.95}, "structure": {"cell": {"a": 8.286, "b": 9.376, "c": 5.295}, "sites": [["Y", "2a", 0, 0, 0], ["Cr", "4c", 0.253, 0, 0.4798], ["Cr", "8f", 0.2508, 0.2437, 0.2621], ["Ge", "4c", 0.3473, 0, 0.9801], ["Ge", "4d", 0, 0.1619, 0.5073], ["Ge", "4e", 0.5, 0.1647, 0.5145]], "relaxed_in": "r²SCAN", "starting_structure": "a calculated one from the Materials Project"}, "ground_state": {"method": "r²SCAN", "program": "dft", "energy_above_hull_meV_per_atom": 0, "magnetic_order": "antiferromagnetic"}, "notes_on_the_results": {"notes": ["The cheapest pair that stays exchanged is Cr2–Ge3 (2.57 Å), whose exchange takes 1.95 eV.", "The mean distance to the atoms that were nearest to each site goes from 2.67 to 2.74 Å with Ge on Cr2's site (5 Cr and 5 Ge, which end at 2.55 to 2.99 Å) and from 2.58 to 2.61 Å with Cr on Ge3's site (5 Cr and 1 Ge, which end at 2.52 to 2.88 Å). The distances that shorten by 0.4 Å or more, to under 3.6 Å, are 2 Cr–Ge from 3.17 to 2.70 Å.", "The exchanged atoms' moments: Cr +2.9 μB, against +2.8 on its own site. Each is counted in a sphere whose size follows the atom's shortest bond, so part of a change can come from that. It has a net moment of 1.23 μB.", "A learned potential (PET-OMat) gave DFT its first guesses, and found no other low minimum by pushing the atoms around this pair, leaving aside any in which it goes back. Also relaxed: Cr2–Ge2 (2.57 Å), 0.23 eV higher; Cr2–Ge1 (2.84 Å), 0.39 eV higher; Cr1–Ge3 (4.70 Å), 0.44 eV higher; Cr2–Ge1 (2.78 Å), 0.55 eV higher; Cr1–Ge3 (4.49 Å), 0.59 eV higher; Cr1–Ge1 (2.76 Å), 0.69 eV higher; Cr2–Ge3 (2.59 Å), 0.74 eV higher; Cr1–Ge2 (2.59 Å), 0.79 eV higher; Cr2–Ge2 (2.63 Å), 0.81 eV higher. Part of that comparison is only on the relaxation's coarser k-points. Cr1–Ge3 (2.57 Å) doesn't count, since on relaxing one of the two atoms goes back to its own site. Further pairs were relaxed only with that potential, which puts Ge1–Y (2.88 Å), Cr2–Y (3.42 Å), Cr1–Y (3.29 Å) and 7 more higher, though it can misrank them.", "The remaining notes are on the crystal's structure and ground state.", "The crystal's relaxation began in space group P6/mmm with 13 atoms in the primitive cell, and didn't keep that symmetry.", "A non-collinear magnetic order, of which none was calculated, is likely to be lower."]}, "run_times": {"this_property": ["The learned potential PET-OMat, relaxations of a supercell with an antisite pair, 2 runs (52 atoms): 31 s (2 defect positions) and 49 s (19 defect positions) on 16 vCPUs.", "r²SCAN relaxation in a fixed cell, 15 runs (52 atoms, 3×3×3 k-mesh, spin-polarised): from 2.2 min (5 steps) to 13 min (13 steps) on 16 vCPUs, summing to 97 min.", "r²SCAN single point, 18 runs (spin-polarised): from 17 s (26 atoms, 54 k-points) to 11 min (52 atoms, 180 k-points) on 16 vCPUs, summing to 65 min.", "Together these used 44 vCPU-hours.", "Its runs, timed or not, include those on the perfect crystal."]}}